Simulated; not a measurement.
{"formula": "AgC12N2H8Cl", "space_group": "C2", "property": "infrared spectrum", "method": {"name": "r²SCAN+rVV10, from the harmonic vibrations at Γ and the Born charges, with the response to a field in r²SCAN", "program": "dft", "known_error": "In our tests of r²SCAN on 200 measured infrared and Raman lines of 41 crystals, half of the frequencies were within 1.6% and nine in ten within 7%, soft ones worst, but no intensity was compared with a measurement."}, "notes": ["By symmetry, the optical modes are 34A + 35B, seen in both Raman and infrared spectra.", "Only a few kinds of bond are examined in naming a mode's motion, so it may also stretch others.", "The lines are at their harmonic, transverse frequencies. Stability away from Γ wasn't calculated. Intensities are areas, averaged over directions and for a mole of the formula as it's written. A relative one has the largest as 100. Brackets give the direction of the field that is absorbed. Only the main shares of the kinetic energy are given.", "Harmonic stretches of bonds to H lie several per cent above the real ones.", "The remaining notes are on the crystal's structure and ground state.", "r²SCAN+rVV10 puts Cu's and Ag's filled d levels too high, so such a compound's gap is typically 0.6 to 1.1 eV too narrow, and can close."], "caution": "Some of these results are doubtful; see the notes after them.", "values": {"infrared_active_lines": 69, "strongest_line_cm-1": 867, "its_intensity_km_per_mol": 191, "total_intensity_km_per_mol": 1296, "highest_polar_longitudinal_frequency_cm-1": 3163, "lines": [{"frequency_cm-1": 33, "symmetry": "B (⊥ b)", "relative_intensity": 0, "raman_active": true, "kinetic_energy": "C 65%, Ag 22%", "motion": "turns C₁₂H₈N₂ groups"}, {"frequency_cm-1": 47, "symmetry": "B (⊥ b)", "relative_intensity": 0, "raman_active": true, "kinetic_energy": "Ag 56%, C 35%"}, {"frequency_cm-1": 71, "symmetry": "B (⊥ b)", "relative_intensity": 11, "raman_active": true, "kinetic_energy": "Cl 63%, Ag 22%"}, {"frequency_cm-1": 105, "symmetry": "B (⊥ b)", "relative_intensity": 7, "raman_active": true, "kinetic_energy": "C 40%, Cl 31%, N 17%"}, {"frequency_cm-1": 116, "symmetry": "A (∥ b)", "relative_intensity": 0, "raman_active": true, "kinetic_energy": "C 76%", "motion": "turns C₁₂H₈N₂ groups"}, {"frequency_cm-1": 130, "symmetry": "B (⊥ b)", "relative_intensity": 0, "raman_active": true, "kinetic_energy": "C 72%", "motion": "turns C₁₂H₈N₂ groups"}, {"frequency_cm-1": 130, "symmetry": "A (∥ b)", "relative_intensity": 0, "raman_active": true, "kinetic_energy": "C 45%, Ag 42%"}, {"frequency_cm-1": 154, "symmetry": "A (∥ b)", "relative_intensity": 11, "raman_active": true, "kinetic_energy": "C 42%, Cl 18%, Ag 16%", "motion": "bends C₁₂H₈N₂ groups"}, {"frequency_cm-1": 161, "symmetry": "B (⊥ b)", "relative_intensity": 18, "raman_active": true, "kinetic_energy": "C 65%, N 17%", "motion": "bends C₁₂H₈N₂ groups"}, {"frequency_cm-1": 163, "symmetry": "A (∥ b)", "relative_intensity": 18, "raman_active": true, "kinetic_energy": "Cl 64%, C 20%"}, {"frequency_cm-1": 199, "symmetry": "B (⊥ b)", "relative_intensity": 38, "raman_active": true, "kinetic_energy": "Cl 72%, Ag 20%", "motion": "stretches Ag–Cl"}, {"frequency_cm-1": 266, "symmetry": "B (⊥ b)", "relative_intensity": 4, "raman_active": true, "kinetic_energy": "C 79%, H 21%", "motion": "bends C₁₂H₈N₂ groups"}, {"frequency_cm-1": 266, "symmetry": "A (∥ b)", "relative_intensity": 2, "raman_active": true, "kinetic_energy": "C 65%, N 23%", "motion": "bends C₁₂H₈N₂ groups"}, {"frequency_cm-1": 272, "symmetry": "A (∥ b)", "relative_intensity": 1, "raman_active": true, "kinetic_energy": "C 66%, N 22%", "motion": "bends C₁₂H₈N₂ groups"}, {"frequency_cm-1": 415, "symmetry": "A (∥ b)", "relative_intensity": 1, "raman_active": true, "kinetic_energy": "C 62%, N 20%, H 18%", "motion": "bends C₁₂H₈N₂ groups"}, {"frequency_cm-1": 426, "symmetry": "A (∥ b)", "relative_intensity": 1, "raman_active": true, "kinetic_energy": "C 81%", "motion": "bends C₁₂H₈N₂ groups"}, {"frequency_cm-1": 444, "symmetry": "B (⊥ b)", "relative_intensity": 0, "raman_active": true, "kinetic_energy": "C 64%, H 18%, N 18%", "motion": "bends C₁₂H₈N₂ groups"}, {"frequency_cm-1": 479, "symmetry": "B (⊥ b)", "relative_intensity": 0, "raman_active": true, "kinetic_energy": "C 66%, N 24%", "motion": "bends C₁₂H₈N₂ groups"}, {"frequency_cm-1": 506, "symmetry": "B (⊥ b)", "relative_intensity": 0, "raman_active": true, "kinetic_energy": "C 67%, H 21%", "motion": "bends C₁₂H₈N₂ groups"}, {"frequency_cm-1": 522, "symmetry": "B (⊥ b)", "relative_intensity": 2, "raman_active": true, "kinetic_energy": "C 79%, H 15%", "motion": "bends C₁₂H₈N₂ groups"}, {"frequency_cm-1": 564, "symmetry": "A (∥ b)", "relative_intensity": 0, "raman_active": true, "kinetic_energy": "C 82%", "motion": "bends C₁₂H₈N₂ groups"}, {"frequency_cm-1": 567, "symmetry": "A (∥ b)", "relative_intensity": 0, "raman_active": true, "kinetic_energy": "C 77%, H 21%", "motion": "bends C₁₂H₈N₂ groups"}, {"frequency_cm-1": 623, "symmetry": "A (∥ b)", "relative_intensity": 0, "raman_active": true, "kinetic_energy": "C 64%, H 19%, N 17%", "motion": "bends C₁₂H₈N₂ groups"}, {"frequency_cm-1": 637, "symmetry": "B (⊥ b)", "relative_intensity": 5, "raman_active": true, "kinetic_energy": "C 66%, N 29%", "motion": "bends C₁₂H₈N₂ groups"}, {"frequency_cm-1": 730, "symmetry": "A (∥ b)", "relative_intensity": 7, "raman_active": true, "kinetic_energy": "C 57%, N 36%", "motion": "stretches C–C symmetrically"}, {"frequency_cm-1": 741, "symmetry": "B (⊥ b)", "relative_intensity": 4, "raman_active": true, "kinetic_energy": "C 87%", "motion": "bends C₁₂H₈N₂ groups"}, {"frequency_cm-1": 749, "symmetry": "B (⊥ b)", "relative_intensity": 53, "raman_active": true, "kinetic_energy": "C 62%, H 22%, N 16%", "motion": "bends C₁₂H₈N₂ groups"}, {"frequency_cm-1": 796, "symmetry": "B (⊥ b)", "relative_intensity": 14, "raman_active": true, "kinetic_energy": "H 83%, C 16%", "motion": "bends C₁₂H₈N₂ groups"}, {"frequency_cm-1": 831, "symmetry": "A (∥ b)", "relative_intensity": 0, "raman_active": true, "kinetic_energy": "H 66%, C 32%", "motion": "bends C₁₂H₈N₂ groups"}, {"frequency_cm-1": 843, "symmetry": "A (∥ b)", "relative_intensity": 0, "raman_active": true, "kinetic_energy": "C 81%", "motion": "bends C₁₂H₈N₂ groups"}, {"frequency_cm-1": 867, "symmetry": "B (⊥ b)", "relative_intensity": 100, "raman_active": true, "kinetic_energy": "H 57%, C 41%", "motion": "bends C₁₂H₈N₂ groups"}, {"frequency_cm-1": 875, "symmetry": "A (∥ b)", "relative_intensity": 10, "raman_active": true, "kinetic_energy": "C 76%, N 16%", "motion": "bends C₁₂H₈N₂ groups"}, {"frequency_cm-1": 901, "symmetry": "B (⊥ b)", "relative_intensity": 1, "raman_active": true, "kinetic_energy": "C 59%, N 28%", "motion": "bends C₁₂H₈N₂ groups"}, {"frequency_cm-1": 960, "symmetry": "A (∥ b)", "relative_intensity": 7, "raman_active": true, "kinetic_energy": "H 70%, C 29%", "motion": "bends C₁₂H₈N₂ groups"}, {"frequency_cm-1": 967, "symmetry": "B (⊥ b)", "relative_intensity": 1, "raman_active": true, "kinetic_energy": "H 71%, C 29%", "motion": "bends C₁₂H₈N₂ groups"}, {"frequency_cm-1": 1005, "symmetry": "A (∥ b)", "relative_intensity": 0, "raman_active": true, "kinetic_energy": "H 77%, C 23%", "motion": "bends C₁₂H₈N₂ groups"}, {"frequency_cm-1": 1012, "symmetry": "B (⊥ b)", "relative_intensity": 2, "raman_active": true, "kinetic_energy": "H 74%, C 26%", "motion": "bends C₁₂H₈N₂ groups"}, {"frequency_cm-1": 1018, "symmetry": "A (∥ b)", "relative_intensity": 0, "raman_active": true, "kinetic_energy": "H 74%, C 26%", "motion": "bends C₁₂H₈N₂ groups"}, {"frequency_cm-1": 1053, "symmetry": "B (⊥ b)", "relative_intensity": 1, "raman_active": true, "kinetic_energy": "C 87%"}, {"frequency_cm-1": 1070, "symmetry": "A (∥ b)", "relative_intensity": 0, "raman_active": true, "kinetic_energy": "C 57%, H 36%", "motion": "stretches C–C"}, {"frequency_cm-1": 1098, "symmetry": "B (⊥ b)", "relative_intensity": 4, "raman_active": true, "kinetic_energy": "C 54%, H 37%", "motion": "bends C₁₂H₈N₂ groups"}, {"frequency_cm-1": 1118, "symmetry": "A (∥ b)", "relative_intensity": 11, "raman_active": true, "kinetic_energy": "H 42%, C 42%, N 16%"}, {"frequency_cm-1": 1158, "symmetry": "B (⊥ b)", "relative_intensity": 25, "raman_active": true, "kinetic_energy": "H 79%, C 15%", "motion": "bends C₁₂H₈N₂ groups"}, {"frequency_cm-1": 1173, "symmetry": "A (∥ b)", "relative_intensity": 2, "raman_active": true, "kinetic_energy": "H 84%, C 16%", "motion": "bends C₁₂H₈N₂ groups"}, {"frequency_cm-1": 1223, "symmetry": "A (∥ b)", "relative_intensity": 4, "raman_active": true, "kinetic_energy": "H 56%, C 41%", "motion": "bends C₁₂H₈N₂ groups"}, {"frequency_cm-1": 1248, "symmetry": "B (⊥ b)", "relative_intensity": 1, "raman_active": true, "kinetic_energy": "H 52%, C 44%", "motion": "bends C₁₂H₈N₂ groups"}, {"frequency_cm-1": 1250, "symmetry": "A (∥ b)", "relative_intensity": 6, "raman_active": true, "kinetic_energy": "C 60%, H 33%"}, {"frequency_cm-1": 1294, "symmetry": "B (⊥ b)", "relative_intensity": 0, "raman_active": true, "kinetic_energy": "H 52%, C 41%", "motion": "bends C₁₂H₈N₂ groups"}, {"frequency_cm-1": 1339, "symmetry": "A (∥ b)", "relative_intensity": 2, "raman_active": true, "kinetic_energy": "C 73%, H 16%"}, {"frequency_cm-1": 1366, "symmetry": "B (⊥ b)", "relative_intensity": 5, "raman_active": true, "kinetic_energy": "C 80%, N 16%"}, {"frequency_cm-1": 1378, "symmetry": "A (∥ b)", "relative_intensity": 1, "raman_active": true, "kinetic_energy": "H 39%, C 31%, N 29%"}, {"frequency_cm-1": 1426, "symmetry": "A (∥ b)", "relative_intensity": 2, "raman_active": true, "kinetic_energy": "C 83%, H 16%", "motion": "stretches C–C antisymmetrically"}, {"frequency_cm-1": 1446, "symmetry": "B (⊥ b)", "relative_intensity": 27, "raman_active": true, "kinetic_energy": "H 51%, C 41%"}, {"frequency_cm-1": 1449, "symmetry": "B (⊥ b)", "relative_intensity": 47, "raman_active": true, "kinetic_energy": "C 45%, H 39%, N 15%"}, {"frequency_cm-1": 1472, "symmetry": "A (∥ b)", "relative_intensity": 0, "raman_active": true, "kinetic_energy": "C 67%, H 31%"}, {"frequency_cm-1": 1522, "symmetry": "B (⊥ b)", "relative_intensity": 9, "raman_active": true, "kinetic_energy": "C 71%, H 25%", "motion": "stretches C–C"}, {"frequency_cm-1": 1533, "symmetry": "A (∥ b)", "relative_intensity": 36, "raman_active": true, "kinetic_energy": "C 77%, H 18%", "motion": "stretches C–C"}, {"frequency_cm-1": 1592, "symmetry": "B (⊥ b)", "relative_intensity": 18, "raman_active": true, "kinetic_energy": "C 83%"}, {"frequency_cm-1": 1609, "symmetry": "A (∥ b)", "relative_intensity": 9, "raman_active": true, "kinetic_energy": "C 78%", "motion": "stretches C–C"}, {"frequency_cm-1": 1627, "symmetry": "B (⊥ b)", "relative_intensity": 0, "raman_active": true, "kinetic_energy": "C 85%", "motion": "stretches C–C antisymmetrically"}, {"frequency_cm-1": 1639, "symmetry": "A (∥ b)", "relative_intensity": 23, "raman_active": true, "kinetic_energy": "C 91%", "motion": "stretches C–C antisymmetrically"}, {"frequency_cm-1": 3137, "symmetry": "B (⊥ b)", "relative_intensity": 66, "raman_active": true, "kinetic_energy": "H 92%", "motion": "stretches C–H"}, {"frequency_cm-1": 3140, "symmetry": "A (∥ b)", "relative_intensity": 2, "raman_active": true, "kinetic_energy": "H 92%", "motion": "stretches C–H"}, {"frequency_cm-1": 3148, "symmetry": "A (∥ b)", "relative_intensity": 18, "raman_active": true, "kinetic_energy": "H 92%", "motion": "stretches C–H"}, {"frequency_cm-1": 3149, "symmetry": "B (⊥ b)", "relative_intensity": 13, "raman_active": true, "kinetic_energy": "H 92%", "motion": "stretches C–H"}, {"frequency_cm-1": 3153, "symmetry": "B (⊥ b)", "relative_intensity": 5, "raman_active": true, "kinetic_energy": "H 92%", "motion": "stretches C–H"}, {"frequency_cm-1": 3160, "symmetry": "A (∥ b)", "relative_intensity": 2, "raman_active": true, "kinetic_energy": "H 91%", "motion": "stretches C–H"}, {"frequency_cm-1": 3161, "symmetry": "B (⊥ b)", "relative_intensity": 2, "raman_active": true, "kinetic_energy": "H 91%", "motion": "stretches C–H"}, {"frequency_cm-1": 3163, "symmetry": "A (∥ b)", "relative_intensity": 11, "raman_active": true, "kinetic_energy": "H 91%", "motion": "stretches C–H"}]}, "structure": {"cell": {"a": 12.136, "b": 10.078, "c": 4.309, "beta": 108.64}, "sites": [["Ag", "2a", 0, 0.0021, 0], ["C", "4c", 0.0444, 0.4481, 0.9359], ["C", "4c", 0.0478, 0.6923, 0.9346], ["C", "4c", 0.093, 0.5696, 0.8697], ["C", "4c", 0.1775, 0.8098, 0.7527], ["C", "4c", 0.1861, 0.5736, 0.7424], ["C", "4c", 0.2284, 0.6941, 0.6807], ["N", "4c", 0.0918, 0.8095, 0.8802], ["H", "4c", 0.0784, 0.355, 0.8783], ["H", "4c", 0.2078, 0.9071, 0.7074], ["H", "4c", 0.1999, 0.1998, 0.4181], ["H", "4c", 0.2235, 0.4812, 0.6939], ["Cl", "2b", 0, 0.1342, 0.5]], "relaxed_in": "r²SCAN+rVV10", "starting_structure": "a measured one from the Crystallography Open Database"}, "ground_state": {"method": "r²SCAN+rVV10", "program": "dft", "energy_above_hull_meV_per_atom": 221, "magnetic_order": "none"}, "notes_on_the_results": {"notes": ["The Born charges, as means over directions and each element's atoms, are 1.02 for Ag, 0.03 for C, −0.54 for N, 0.12 for H and −1.27 for Cl. A line's dipole needn't follow from the mean Born charges, since their principal values run from 0.46 to 1.42 for Ag, from −0.57 to 0.60 for C and from −1.64 to −0.93 for Cl.", "The lowest vibration at Γ, at 33 cm⁻¹, is too near zero to tell whether the crystal would distort.", "The remaining notes are on the crystal's structure and ground state.", "Its volume ends 6% smaller than in the measured structure from which it began. The calculation leaves out thermal and zero-point expansion."]}, "run_times": {"this_property": ["r²SCAN+rVV10 finite-difference Γ-point phonons with their ground state (24 atoms, 75 k-points): 4.4 min on 16 vCPUs (AMD EPYC).", "r²SCAN DFPT permittivity and Born charges with their ground state (24 atoms, 75 k-points, further k-points of its own for the field's response): 20 s on 16 vCPUs (AMD EPYC).", "Together these used 75 vCPU-minutes."]}}